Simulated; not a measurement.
{"formula": "Sc3FeAl3Sn2", "space_group": "P-62m", "property": "plasma frequency and Fermi velocity", "method": {"name": "r²SCAN", "program": "The DFT code and BoltzTraP2 26.3.1", "known_error": "In our tests on 28 metals, its plasma frequencies missed the measured ones by 13% in the median and were mostly too high, most of all in the magnets Fe and FeSn, at 1.7 and 2.6 times the measured."}, "notes": ["BoltzTraP2 interpolated the bands from 677 irreducible k-points. The sums over the Fermi surface are at 300 K, without spin–orbit coupling. The plasma frequency is Drude's, unscreened. All electrons are taken to have one mean free path λ, which isn't calculated. Correlations that make electrons heavier are left out.", "These are the figures of the magnetic order that is given, and can change much with that order.", "The remaining notes are on the crystal's structure and ground state.", "r²SCAN puts the magnetic metals Cr, Fe and Co too low in energy beside many of their compounds, so one that has been made can seem unstable, most of all where that element is among its competing phases.", "r²SCAN can give a metal moments that are too large, or that the real one lacks, and can choose the wrong order."], "caution": "Some of these results are doubtful; see the notes after them.", "structure": {"cell": {"a": 6.991, "c": 4.092}, "sites": [["Sc", "3f", 0.3812, 0, 0], ["Fe", "1a", 0, 0, 0], ["Al", "3g", 0.7799, 0, 0.5], ["Sn", "2d", "1/3", "2/3", 0.5]], "relaxed_in": "r²SCAN", "starting_structure": "a calculated one from the Alexandria database"}, "values": {"plasma_frequency_eV": 0.63, "rms_fermi_velocity_1e5_m_per_s": 1.93, "resistivity_times_mean_free_path_1e-16_ohm_m2": 285, "lowest_plasma_frequency_eV": 0.56, "highest_plasma_frequency_eV": 0.74, "resistivity_times_mean_free_path_along_best_axis_1e-16_ohm_m2": 205, "resistivity_times_mean_free_path_along_worst_axis_1e-16_ohm_m2": 354}, "ground_state": {"method": "r²SCAN", "program": "dft", "energy_above_hull_meV_per_atom": 48, "magnetic_order": "antiferromagnetic"}, "notes_on_the_results": {"notes": ["The plasma frequency is 0.56 eV in the ab plane and 0.74 along c, with a root mean square of 0.63. On their own k-mesh, these sums have 0.078 states per eV and atom at the Fermi level.", "The resistivity times λ is 354 × 10⁻¹⁶ Ω m² in the ab plane and 205 along c, with a harmonic mean of 285.", "In this method it has few carriers, whose number rests on a slight overlap of the bands, so these figures are only rough."]}, "run_times": {"this_property": ["r²SCAN single point with band energies, 7 runs (18 atoms, 256 k-points, spin-polarised): from 40 s (bands at 48 k-points) to 3.1 min (bands at 677 k-points) on 16 vCPUs (AMD EPYC), summing to 13 min.", "BoltzTraP2, band interpolation and Boltzmann transport, 4 runs (18 atoms, 16 bands): from 4 s (268 irreducible k-points) to 7 s (677 irreducible k-points) on 4 vCPUs (AMD EPYC), summing to 21 s.", "Together these used 3.6 vCPU-hours."]}}